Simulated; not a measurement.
{"formula": "Mg3WN4", "space_group": "Pmn2_1", "property": "point defect", "of": {"defect": "Al on Mg's site", "site": ["Mg", "4b", 0.2477, 0.3312, 0.4994]}, "method": {"name": "r²SCAN supercell at one k-point, searched from several starting structures in PBEsol, corrected for its size, and set against HSE06's band edges", "program": "VASP 6.6.1, with our DFT code for the band edges and the permittivity, and pydefect 0.10.1 for the correction", "known_error": "Twenty donors' levels were 0.15 eV from measured ones on average, but the seven deeper than 0.1 eV were 0.4 off and the worst 1.4; formation energies were 0.5 eV off for Schottky and Frenkel pairs, nearly all in halides, and a like calculation of neutral oxygen vacancies was 0.8 eV off."}, "notes": ["The remaining notes are on the crystal's structure and ground state.", "The gap in r²SCAN is typically 20 to 30% too narrow, by our tests."], "caution": "Some of these results are doubtful; see the notes after them.", "values": {"host_band_gap_eV": 4.83, "stable_charges": [1, 0], "further_charges_may_be_stable": true, "transition_levels": [{"charges": "+1/0", "above_valence_band_eV": 3.74, "below_conduction_band_eV": 1.09, "kind": "electron localised at the defect"}], "formation_energy_with_fermi_level_at_valence_band_top_eV": {"+1": -1.87, "0": 1.87, "-1": 6.99}, "formation_energy_with_fermi_level_in_mid_gap_eV": 0.54, "growth_for_these_energies": {"favours_the_defect": "most", "chemical_potentials_from_elements_at_0_K_eV": {"Al": -1.42, "Mg": -0.31}, "in_equilibrium_with": ["solid MgWN₂ (structure by analogy)", "solid AlN from the Materials Project"]}, "unpaired_electrons": {"+1": 0, "0": 1}, "capture_of_a_carrier": {"charge_before": 0, "captures": "hole", "zero_phonon_line_eV": 3.74, "relaxation_energy_eV": 0.8, "mean_phonon_energy_meV": 81, "huang_rhys_factor": 9.9, "classical_barrier_to_nonradiative_capture_eV": 2.7, "emission_peak_if_radiative_eV": 2.94, "emission_width_at_300_K_eV": 0.63}}, "structure": {"cell": {"a": 6.734, "b": 5.821, "c": 5.243}, "sites": [["Mg", "2a", 0, 0.1622, 0], ["Mg", "4b", 0.2477, 0.3312, 0.4994], ["W", "2a", 0, 0.8295, 0.4911], ["N", "2a", 0, 0.1361, 0.5978], ["N", "2a", 0, 0.8271, 0.1378], ["N", "4b", 0.2308, 0.6772, 0.5986]], "relaxed_in": "r²SCAN", "starting_structure": "a calculated one from the Open Quantum Materials Database"}, "ground_state": {"method": "r²SCAN", "program": "our DFT code", "energy_above_hull_meV_per_atom": 0, "magnetic_order": "none"}, "notes_on_the_results": {"notes": ["Charges from +1 to −3 were calculated, in a supercell of 64 atoms whose images lie 10.3 Å apart. There, at one mean-value k-point, away from Γ, VASP relaxed 20 defect structures with PBEsol, and then, with r²SCAN, the best at each charge that the defect held. A relaxation stops, often at its first step in the second functional, once it is predicted to gain under 4 meV more in the first or 8 meV in the second, and that gain is counted. One that runs out of steps may have up to 50 meV left. The size correction (after Kumagai and Oba) uses a static permittivity of 8.0 to 9.9 by axis. Of two sites it is on the one that is lowest at a charge of +1, by 0.13 eV in PBEsol. Its other charges were started only there, and on another site its levels may differ.", "Aligned by the mean electrostatic potential, HSE06's valence-band top lies 0.54 eV below r²SCAN's, and its conduction-band bottom 0.21 eV above r²SCAN's, whose gap is 4.07 eV with the supercell's settings. These values leave out spin–orbit coupling, which narrows the ground state's gap by 0.06 eV. Unless it is said below, a deep level stays put while those edges move, so its depth changes by that edge's shift.", "At the level (+1/0) the electron is localised on a single W (one with 4 N neighbours). Its energy is taken from the orbital that it fills, in the distorted cell with that orbital empty, since r²SCAN would spread it out, and moves with the conduction-band bottom from r²SCAN to HSE06. It isn't known whether the defect can turn negative, since no starting structure put a second electron into the first one's distortion.", "At a charge of +1, it has 4 N at 1.92 Å, where Mg had 4 N at 2.06 to 2.11 Å. At a charge of 0 the defect has the localised electron. 68% of its orbital is on one W, with 8% on one N nearby. The W's 4 bonds to N, of 1.86 to 1.90 Å, lengthen by between 0.01 and 0.09 Å.", "At a charge of 0 the defect can capture a hole from the valence-band top, which frees 3.74 eV. The atoms then move, by 1.9 amu^½ Å in mass-weighted distance, and give 0.80 eV to phonons, so the emission peaks at 2.94 eV. Of that relaxation, 0.23 eV is the correction for the cell's size, mostly for the ions' polarisation beyond it. The motion and its forces are only those within the cell. By the forces that set off that motion, the phonons' mean energy is 81 meV, and so the Huang–Rhys factor is 9.9. That makes the band 0.60 eV wide at half its height in the cold, and 0.63 eV at 300 K. The two states' parabolas cross 2.7 eV up, which is the classical barrier to capture without light. Any error in HSE06's gap passes into these energies. Stiff modes rule the phonons' mean energy, so the Huang–Rhys factor is a lower bound. In our tests in GaN, this method's emission peaks were 0.15 to 0.9 eV too low.", "At a charge of −1 the extra electrons spread widely from each of the search's usual starting structures that settled in PBEsol, whose conduction band lies too low. So four distorted starting structures were relaxed again at a k-point where that band lies 0.16 eV higher. The lowest structure that kept those electrons localised was relaxed in r²SCAN at the usual k-point, and kept them there too.", "By this method an electron also traps itself in the perfect crystal, by 0.37 eV, so no more than the rest of its depth binds it to the defect.", "N₂ is taken as no richer than at 1000 K and 1 bar, and all else is at 0 K. With the Fermi level less than 1.87 eV above the valence-band top its energy is below zero, so it would form until it had pushed the Fermi level back.", "Only the nearest neighbours are listed, so longer bonds may be left out. HSE06 often makes so wide a gap too narrow, by a few tenths of an eV or, in the widest, by over 2 eV, so levels may lie further from one edge or both than is given, and one just inside the true gap may be missed. The edges' error also passes into the formation energies of charged states, and of those with a shallow or localised carrier."]}, "run_times": {"this_property": ["Our DFT code, r²SCAN single point (16 atoms, 48 k-points): 9 s on 4 vCPUs (Intel Xeon 6975P-C).", "Our DFT code, HSE06 single point with band energies (16 atoms, 36 k-points, bands at 8 k-points): 68 s on 16 vCPUs (AMD EPYC).", "Our DFT code, r²SCAN single point with band energies (16 atoms, 108 k-points, bands at 4 k-points): 16 s on 4 vCPUs (Intel Xeon 6975P-C).", "Our DFT code, r²SCAN DFPT Γ-point phonons, permittivity and Born charges with their ground state (16 atoms, 48 k-points, further k-points of its own for the field's response): 95 s on 4 vCPUs (Intel Xeon Platinum 8488C).", "pydefect, finite-size charge corrections, 33 runs: 2 to 4 s each on 4 vCPUs (AMD EPYC), summing to 1.7 min.", "Its runs, timed or not, include those on the perfect crystal, and any on an element, but not those behind its hull of competing phases."]}}